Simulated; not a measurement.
{"formula": "Sr3FeO4F", "space_group": "I4/mcm", "property": "phonon spectrum", "method": {"name": "harmonic phonons by finite displacements in r²SCAN+U", "program": "Our DFT code for the forces and phonopy 4.13 for the interpolation, with our own scripts for the force constants and sums", "known_error": "In our tests of r²SCAN, 11 of 136 crystals with a measured structure had an imaginary mode, and in 7 crystals whose lowest mode was at 20i to 73i cm⁻¹, VASP's lay within 9 cm⁻¹ of it."}, "notes": ["The force constants are from frozen waves at 4 distinct wavevectors, on a superlattice that is at least 13 Å across.", "The LO–TO splitting is from Born charges and ε∞ found by perturbation theory in our DFT code with PBEsol+U, on the crystal as relaxed in PBEsol+U, with a U of 3.5 eV on Fe, so the longitudinal modes and the highest frequency are less sure than the rest.", "The optical frequencies at Γ are without the shift of the longitudinal modes.", "The zone's boundary is listed only where a wave doubles the cell.", "The dispersion's lines are in the reciprocal axes of the conventional cell, and run from Γ up to the wave that doubles the primitive cell. A point with * is interpolated, which is least sure for the lowest branches, and can make a real mode imaginary. At ζ = 0 the longitudinal modes have their shift for that direction.", "A negative frequency is an imaginary one.", "Wavevectors q are in the reciprocal axes of the conventional cell.", "The remaining notes are on the crystal's structure and ground state.", "In our tests on oxides, the gap in r²SCAN with a U missed measured ones by 0.5 eV on average, and was about as often too wide as too narrow.", "r²SCAN+U can choose the wrong magnetic order, or give one to a crystal that really has none."], "caution": "Some of these results are doubtful; see the notes after them.", "structure": {"cell": {"a": 6.775, "c": 11.459}, "sites": [["Sr", "4a", 0, 0, 0.25], ["Sr", "8h", 0.165, 0.665, 0], ["Fe", "4b", 0, 0.5, 0.25], ["O", "16l", 0.1495, 0.6495, 0.3564], ["F", "4c", 0, 0, 0]], "relaxed_in": "r²SCAN+U (U = 2.5 eV on Fe)", "starting_structure": "a guess, made by putting other elements into another crystal's structure, and relaxing or resizing it with learned potentials"}, "values": {"has_imaginary_modes": true, "most_imaginary_frequency_cm-1": -61, "most_imaginary_at": "q = (0, 0, 1)", "highest_frequency_cm-1": 701, "optical_frequencies_at_gamma_cm-1": [49, 67, 69, 69, 77, 77, 95, 107, 107, 116, 119, 144, 150, 162, 162, 172, 172, 176, 177, 180, 180, 182, 186, 186, 203, 203, 209, 211, 243, 259, 259, 260, 262, 288, 288, 319, 319, 319, 324, 331, 331, 374, 386, 577, 577, 609, 609, 610, 619, 678, 679], "highest_longitudinal_frequency_at_gamma_cm-1": 696, "frequencies_at_zone_boundary_cm-1": {"q = (0, 0, 1)": [-61, 65, 65, 66, 66, 71, 92, 92, 106, 114, 126, 130, 130, 139, 140, 140, 143, 157, 157, 173, 173, 180, 182, 183, 183, 196, 208, 208, 215, 222, 223, 237, 247, 271, 271, 283, 283, 309, 309, 312, 317, 334, 335, 335, 344, 384, 574, 574, 603, 616, 616, 686, 697, 701], "q = (1/2, 1/2, 0)": [46, 60, 61, 66, 74, 83, 92, 93, 103, 111, 114, 118, 120, 130, 130, 142, 149, 159, 164, 174, 175, 175, 185, 196, 196, 199, 201, 215, 218, 224, 231, 231, 233, 242, 269, 285, 286, 289, 295, 299, 305, 345, 345, 358, 360, 394, 574, 582, 606, 614, 630, 640, 680, 699], "q = (1/2, 0, 1/2)": [58, 58, 63, 63, 74, 74, 85, 85, 103, 103, 118, 118, 133, 133, 140, 140, 155, 155, 160, 160, 169, 169, 185, 185, 192, 192, 209, 209, 226, 226, 233, 233, 243, 243, 285, 285, 287, 287, 298, 298, 322, 322, 355, 355, 372, 372, 577, 577, 610, 610, 648, 648, 686, 686]}, "dispersion_cm-1": {"(ζ, 0, 0)": {"ζ = 0": [0, 0, 0, 49, 67, 69, 69, 77, 95, 102, 107, 107, 116, 119, 144, 150, 162, 166, 172, 172, 176, 177, 180, 182, 184, 186, 203, 203, 209, 211, 236, 243, 259, 260, 262, 271, 288, 319, 319, 319, 320, 324, 331, 365, 374, 386, 577, 577, 609, 610, 619, 667, 678, 679], "ζ = 1/2*": [51, 60, 61, 71, 74, 77, 81, 87, 99, 114, 115, 119, 122, 135, 136, 143, 150, 152, 167, 170, 173, 173, 174, 175, 181, 206, 207, 213, 219, 229, 231, 235, 244, 246, 279, 285, 287, 291, 297, 299, 317, 340, 341, 356, 370, 375, 575, 579, 607, 612, 639, 656, 681, 691], "ζ = 1": [-61, 65, 65, 66, 66, 71, 92, 92, 106, 114, 126, 130, 130, 139, 140, 140, 143, 157, 157, 173, 173, 180, 182, 183, 183, 196, 208, 208, 215, 222, 223, 237, 247, 271, 271, 283, 283, 309, 309, 312, 317, 334, 335, 335, 344, 384, 574, 574, 603, 616, 616, 686, 697, 701]}, "(ζ, ζ, 0)": {"ζ = 0": [0, 0, 0, 49, 67, 69, 69, 77, 95, 102, 107, 107, 116, 119, 144, 150, 162, 166, 172, 172, 176, 177, 180, 182, 184, 186, 203, 203, 209, 211, 236, 243, 259, 260, 262, 271, 288, 319, 319, 319, 320, 324, 331, 365, 374, 386, 577, 577, 609, 610, 619, 667, 678, 679], "ζ = 1/4*": [46, 50, 55, 63, 69, 77, 77, 81, 83, 116, 119, 125, 125, 137, 137, 141, 146, 147, 150, 172, 175, 177, 178, 186, 187, 202, 207, 209, 211, 217, 229, 235, 249, 263, 269, 283, 284, 296, 297, 310, 322, 338, 341, 347, 373, 394, 576, 580, 609, 612, 622, 655, 679, 691], "ζ = 1/2": [46, 60, 61, 66, 74, 83, 92, 93, 103, 111, 114, 118, 120, 130, 130, 142, 149, 159, 164, 174, 175, 175, 185, 196, 196, 199, 201, 215, 218, 224, 231, 231, 233, 242, 269, 285, 286, 289, 295, 299, 305, 345, 345, 358, 360, 394, 574, 582, 606, 614, 630, 640, 680, 699]}, "(0, 0, ζ)": {"ζ = 0": [0, 0, 0, 49, 69, 69, 77, 77, 95, 99, 107, 107, 116, 119, 144, 150, 162, 162, 172, 172, 176, 177, 180, 180, 182, 186, 186, 203, 203, 209, 243, 259, 259, 260, 262, 288, 288, 306, 319, 319, 324, 331, 331, 336, 374, 386, 577, 577, 609, 609, 619, 678, 679, 696], "ζ = 1/2*": [20, 43, 43, 68, 70, 70, 81, 81, 82, 108, 113, 120, 120, 131, 141, 150, 150, 169, 169, 172, 173, 173, 178, 183, 183, 184, 195, 203, 210, 210, 244, 250, 262, 262, 281, 281, 285, 285, 317, 317, 321, 332, 332, 335, 370, 380, 575, 575, 610, 613, 613, 683, 688, 698], "ζ = 1": [-61, 65, 65, 66, 66, 71, 92, 92, 106, 114, 126, 130, 130, 139, 140, 140, 143, 157, 157, 173, 173, 180, 182, 183, 183, 196, 208, 208, 215, 222, 223, 237, 247, 271, 271, 283, 283, 309, 309, 312, 317, 334, 335, 335, 344, 384, 574, 574, 603, 616, 616, 686, 697, 701]}}, "density_of_states": {"bin_width_cm-1": 40, "percent_of_modes": [1, 11, 9, 13, 13, 12, 7, 10, 6, 4, 0, 0, 0, 0, 4, 6, 2, 4], "percent_imaginary": 0.2}, "mean_frequency_cm-1": null, "zero_point_energy_meV_per_atom": null, "vibrational_entropy_J_per_K_mol_atoms": null, "isochoric_heat_capacity_J_per_K_mol_atoms": null}, "ground_state": {"method": "r²SCAN+U", "program": "our DFT code", "energy_above_hull_meV_per_atom": 12, "magnetic_order": "antiferromagnetic"}, "notes_on_the_results": {"notes": ["There are imaginary modes at 1 of the 4 wavevectors that were calculated. The lowest calculated mode is 61i cm⁻¹ at the zone-boundary point q = (0, 0, 1). It has 55% of its kinetic energy on F and 43% on O. F moves furthest. So the crystal would distort at 0 K, unless zero-point motion prevents it. Heat can make such a structure stable, which harmonic phonons can't show.", "The sums over the modes don't count as values, since they need every mode to be real. With every imaginary mode, which is 0.2% of all, taken as a real one of the same size, the sums over the zone give a mean frequency of 258 cm⁻¹, a zero-point energy of 48.1 meV per atom, and at 298 K an entropy of 27.2 and a heat capacity of 21.3 J/(K·mol of atoms). The lowest gap in the spectrum runs from 395 to 574 cm⁻¹.", "The forces are those of its calculated antiferromagnetic order at 0 K."]}, "run_times": {"this_property": ["Our DFT code, r²SCAN+U single point (18 atoms, 4×4×4 k-mesh, spin-polarised): 42 s on 4 vCPUs (AMD EPYC).", "Our DFT code, r²SCAN+U single point, 41 runs (spin-polarised): from 14 s (18 atoms, 4×4×4 k-mesh) to 47 s (36 atoms, 32 k-points) on 16 vCPUs, summing to 23 min.", "Our DFT code, PBEsol+U single point, 2 runs (18 atoms, spin-polarised): 17 s (32 k-points) and 31 s (144 k-points) on 4 vCPUs (AMD EPYC).", "Our DFT code, PBEsol+U relaxation (18 atoms, 32 k-points, spin-polarised, 5 steps): 21 s on 4 vCPUs (Intel Xeon).", "Our DFT code, PBEsol+U single point with band energies (18 atoms, 144 k-points, bands at 43 k-points, spin-polarised): 19 s on 16 vCPUs (AMD EPYC).", "Our DFT code, PBEsol+U single point with band energies (18 atoms, 144 k-points, bands at 12 k-points, spin-polarised): 40 s on 4 vCPUs (AMD EPYC).", "Our DFT code, PBEsol+U DFPT permittivity and Born charges with their ground state (18 atoms, 75 k-points, further k-points of its own for the field's response, spin-polarised): 27 s on 16 vCPUs (AMD EPYC).", "phonopy, phonon spectrum and thermal properties from given force constants (18 atoms): 3 s on 4 vCPUs (AMD EPYC).", "phonopy, phonon density of states from given force constants (18 atoms): 2 s on 4 vCPUs (AMD EPYC).", "phonopy, phonon dispersion from given force constants (18 atoms): 2 s on 4 vCPUs (AMD EPYC).", "Together these used 6.4 vCPU-hours."]}}